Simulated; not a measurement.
{"series": "Capture at the (+2/+1) level of S on a group-IV site, in several hosts", "what_changes": "the host", "about": "These values are gathered from the members' own records, and the series may have further members that aren't given here. A pair of members is compared in the methods that have both. The methods disagree on it if two put it in opposite orders, each by more than any stated margin, and it's otherwise too close to tell if one is within that margin. Signs are counted likewise. A percentage is null where the mean size is within the margin. Agreement between methods doesn't show that they're right.", "quantities": [{"quantity": "the level above the valence band, in eV", "methods_and_checks": ["DFT, in supercells of 120 to 224 sites, with the screened hybrid HSE06, r²SCAN with 1/ε∞ of exact exchange (DD-r²SCAN), the middle-range hybrid HISS and plain r²SCAN. Each has its own band edges and its own curves, along the line between the two charges' minima. A small v is a vacancy. HSE06's levels passed their lab check, missing 55 measured ones, mostly in Si, Ge and GaN, by 0.13 eV on average (10% of the gap), while HISS's and r²SCAN's failed it. HSE06's differences within a host missed by 0.14 eV, nearly their own mean size, its only three in oxides were about 0.4 eV too shallow, and no gate oxide or silicon nitride was checked."], "members": [{"member": "S_Ge in germanium", "HSE06": 0.29, "DD-r²SCAN": 0.19, "HISS": 0.5}, {"member": "S_Si in SiGe, ordered as zinc blende (the real alloy is random)", "HSE06": 0.42, "DD-r²SCAN": 0.34, "HISS": 0.65, "r²SCAN": 0.14}, {"member": "S_Si in silicon", "HSE06": 0.53, "DD-r²SCAN": 0.46, "HISS": 0.8, "r²SCAN": 0.21}, {"member": "S_C in 4H-SiC", "note": "It lies on the hexagonal site of C.", "HSE06": 2.59, "DD-r²SCAN": 2.68, "HISS": 2.99, "r²SCAN": 2.09}, {"member": "S_Si in 4H-SiC", "note": "It lies on the quasi-cubic site of Si. Its own record has further notes.", "HSE06": 2.09, "DD-r²SCAN": 2.11, "HISS": 2.33, "r²SCAN": 1.59}, {"member": "S_C in diamond", "HSE06": 2.47, "DD-r²SCAN": 2.55, "HISS": 2.88, "r²SCAN": 1.88}]}, {"quantity": "the mean of the two charges' relaxation energies, in eV", "methods_and_checks": ["DFT, in supercells of 120 to 224 sites, with the screened hybrid HSE06, r²SCAN with 1/ε∞ of exact exchange (DD-r²SCAN), the middle-range hybrid HISS and plain r²SCAN. Each has its own band edges and its own curves, along the line between the two charges' minima. A small v is a vacancy. These missed their lab check: 20 in HSE06, mostly in GaN, were too large by 0.17 eV on average (53% of their mean), as an offset and not a factor, though changes within a host were good to 28%."], "members": [{"member": "S_Ge in germanium"}, {"member": "S_Si in SiGe, ordered as zinc blende (the real alloy is random)"}, {"member": "S_Si in silicon"}, {"member": "S_C in 4H-SiC", "note": "It lies on the hexagonal site of C. HSE06's, DD-r²SCAN's, HISS's and r²SCAN's rest on an extended curve.", "HSE06": 0.44, "DD-r²SCAN": 0.59, "HISS": 0.59, "r²SCAN": 0.45}, {"member": "S_Si in 4H-SiC", "note": "It lies on the quasi-cubic site of Si. Its own record has further notes. HSE06's, HISS's and r²SCAN's rest on an extended curve.", "HSE06": 1.16, "DD-r²SCAN": 1.1, "HISS": 1.37}, {"member": "S_C in diamond", "HSE06": 0.48, "DD-r²SCAN": 0.49, "HISS": 0.52, "r²SCAN": 0.44}]}, {"quantity": "the classical barrier to capturing an electron, in eV, where the level is in the gap and the curves give one under 2.5", "methods_and_checks": ["DFT, in supercells of 120 to 224 sites, with the screened hybrid HSE06, r²SCAN with 1/ε∞ of exact exchange (DD-r²SCAN), the middle-range hybrid HISS and plain r²SCAN. Each has its own band edges and its own curves, along the line between the two charges' minima. A small v is a vacancy. These missed their lab check: half of 16 in HSE06 were 0.12 to 2.3 eV where the measured activation energy is under 0.09, so a high one doesn't show that the real capture is slow."], "members": [{"member": "S_Ge in germanium", "note": "HSE06's is over 2.5."}, {"member": "S_Si in SiGe, ordered as zinc blende (the real alloy is random)", "note": "HSE06's is over 2.5."}, {"member": "S_Si in silicon", "note": "HSE06's is over 2.5."}, {"member": "S_C in 4H-SiC", "note": "It lies on the hexagonal site of C. HSE06's, DD-r²SCAN's, HISS's and r²SCAN's rest on an extended curve.", "HISS": 0.09, "r²SCAN": 0.07}, {"member": "S_Si in 4H-SiC", "note": "It lies on the quasi-cubic site of Si. Its own record has further notes. HSE06's, DD-r²SCAN's, HISS's and r²SCAN's rest on an extended curve.", "HSE06": 0.0, "DD-r²SCAN": 0.06, "HISS": 0.01, "r²SCAN": 0.0}, {"member": "S_C in diamond", "note": "HSE06's is over 2.5."}]}, {"quantity": "the classical barrier to capturing a hole, in eV, where the level is in the gap and the curves give one under 2.5", "methods_and_checks": ["DFT, in supercells of 120 to 224 sites, with the screened hybrid HSE06, r²SCAN with 1/ε∞ of exact exchange (DD-r²SCAN), the middle-range hybrid HISS and plain r²SCAN. Each has its own band edges and its own curves, along the line between the two charges' minima. A small v is a vacancy. These missed their lab check: half of 16 in HSE06 were 0.12 to 2.3 eV where the measured activation energy is under 0.09, so a high one doesn't show that the real capture is slow."], "members": [{"member": "S_Ge in germanium", "r²SCAN": 0.0}, {"member": "S_Si in SiGe, ordered as zinc blende (the real alloy is random)"}, {"member": "S_Si in silicon", "note": "HSE06's is over 2.5."}, {"member": "S_C in 4H-SiC", "note": "It lies on the hexagonal site of C."}, {"member": "S_Si in 4H-SiC", "note": "It lies on the quasi-cubic site of Si. Its own record has further notes.", "r²SCAN": 0.08}, {"member": "S_C in diamond", "note": "HSE06's is over 2.5."}]}]}